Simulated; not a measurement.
{"formula": "Hf2Zr3Cu3", "space_group": "Immm", "property": "Bader charges", "method": {"name": "r²SCAN, with Bader's analysis of the density", "program": "our DFT code", "known_error": "In our tests on over 100 crystals, our DFT code's and VASP's mean charges of an element differed by 0.01 e in the median, and by about 0.3 e at most, in perchlorates, where our DFT code's match a calculation with all the electrons."}, "notes": ["Sites are numbered by element in the order of the structure's list, and are given only where an element's atoms differ by 0.05 e or more.", "A Bader charge is not an oxidation state: in a salt it's usually smaller, and in an alloy it also counts how the atoms share the space.", "Our own script averages the atoms' charges, and gives any maximum of the density on a bond between two like atoms of a non-metal or metalloid to those atoms.", "Electrons between the atoms, as in an electride, count as an atom's unless the density has a maximum there.", "The values leave out spin–orbit coupling."], "caution": "The crystal's structure or ground state is in some doubt; see the notes after the results.", "values": {"mean_charges_e": {"Hf": 0.17, "Zr": 1.18, "Cu": -1.29}, "charges_of_unlike_sites_e": {"Zr1": 1.28, "Zr2": 1.12, "Cu1": -1.21, "Cu2": -1.33}, "mean_basin_volumes_Å3": {"Hf": 20.8, "Zr": 16.6, "Cu": 19.2}}, "structure": {"cell": {"a": 3.222, "b": 4.807, "c": 19.235}, "sites": [["Hf", "4i", 0, 0, 0.2297], ["Zr", "2a", 0, 0, 0], ["Zr", "4j", 0.5, 0, 0.3787], ["Cu", "2c", 0.5, 0.5, 0], ["Cu", "4j", 0.5, 0, 0.1153]], "relaxed_in": "r²SCAN", "starting_structure": "a calculated one from the Alexandria database"}, "ground_state": {"method": "r²SCAN", "program": "our DFT code", "energy_above_hull_meV_per_atom": 88, "magnetic_order": "ferromagnetic", "kind_of_order_is_decided_in_this_method": false}, "notes_on_the_results": {"notes": ["The remaining notes are on the crystal's structure and ground state.", "The magnetic order is undecided, since the lowest states are too close to rank with confidence. DFT often gives a metal weak moments that the real one lacks, so this one's may not be real."]}, "run_times": {"this_property": ["Our DFT code, r²SCAN single point with Bader charges (8 atoms, 640 k-points, spin-polarised): 79 s on 16 vCPUs (Intel Xeon)."]}}